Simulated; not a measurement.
{"formula": "Ba2Ag5CmS6", "space_group": "C2/m", "property": "refractive index and optical absorption", "method": {"name": "r²SCAN by independent particles, moved to HSE06's gap, without excitons, local fields, phonons or spin–orbit coupling", "program": "dft", "known_error": "We have no test on magnets, and in our tests on 54 other crystals with direct gaps over 1.2 eV, it missed the refractive index measured below the gap by 3% on average."}, "notes": ["In a magnet one shift for all transitions is crude, and those within an ion's own shell, which colour many such crystals, are missing. If p, d or f levels of Cm form a band edge, spin–orbit coupling mixes them, which can brighten a weak or forbidden transition, though not one that parity forbids, and can shrink the spread between polarisations. r²SCAN misplaces the f levels of Cm, so the transitions from or to them are unreliable.", "The onsets share the error of HSE06's gap. We have no test on such magnets, and in our tests on four magnetic dioxides of actinides HSE06 missed the measured gap by 0.3 eV on average.", "The remaining notes are on the crystal's structure and ground state.", "Nearly all the compounds of Cm from which the hull is built are copies of like elements' compounds, so a missing competing phase is likelier than usual.", "The gap in r²SCAN is typically 20 to 30% too narrow, by our tests.", "r²SCAN can choose the wrong magnetic order, or give one to a crystal that really has none."], "structure": {"cell": {"a": 13.98, "b": 4.215, "c": 11.225, "beta": 94.94}, "sites": [["Ag", "2a", 0, 0, 0], ["Ag", "4i", 0.019, 0, 0.2529], ["Ag", "4i", 0.3559, 0, 0.0396], ["Ba", "4i", 0.2526, 0, 0.7056], ["Cm", "2d", 0, 0.5, 0.5], ["S", "4i", 0.1281, 0, 0.4511], ["S", "4i", 0.1584, 0, 0.1003], ["S", "4i", 0.4133, 0, 0.2636]], "relaxed_in": "r²SCAN", "starting_structure": "a guess, made by putting other elements into another crystal's structure, with its cell estimated from like compounds, by learned potentials and a fit to DFT's volumes"}, "values": {"refractive_index_at_long_wavelengths": 2.52, "electronic_permittivity": 6.36, "refractive_index_at_589_nm": 2.72, "refractive_index_at_589_nm_by_polarisation": {"along b": 2.68, "at 28° from a": 2.71, "at 33° from c": 2.77}, "birefringence_at_long_wavelengths": 0.088, "birefringence_at_589_nm": 0.098, "abbe_number": null, "onset_of_direct_absorption_at_1_per_μm_eV": 2.52, "onset_above_band_gap_eV": 0.24, "onset_of_direct_absorption_at_10_per_μm_eV": 3.17, "direct_absorption_at_589_nm_per_μm": 0, "efficiency_of_an_ideal_solar_cell_0.5_μm_thick_by_direct_absorption_percent": 10.7}, "ground_state": {"method": "r²SCAN", "program": "dft", "energy_above_hull_meV_per_atom": 0, "magnetic_order": "antiferromagnetic"}, "notes_on_the_results": {"notes": ["Every transition is moved up by 0.58 eV, which makes the least direct gap 2.42 eV, as in HSE06. The band gap in HSE06 is 2.27 eV, and without phonons nothing is absorbed between the two.", "The transition across r²SCAN's least direct gap is weak: its Kane energy 2|p|²/m is 0.83 eV, as a mean over polarisations. The first transition at that point whose mean Kane energy is 1 eV or more lies 0.37 eV higher.", "Some polarisation reaches 1 per μm at 2.45 eV, and at 2.78 eV all of them do, a spread of 0.33 eV. The first polarisation lies along b and the last at 43° from a, 90° apart.", "Up to 9 eV, the mean ε₂, smoothed by 0.1 eV, has a peak of 8.6 at 5.0 eV.", "The mean index rises by 0.2250 from 656 to 486 nm, for an Abbe number of 7.7, which doesn't count, since the crystal absorbs at or near those wavelengths.", "Sunlight (AM1.5G) offers 9.4 mA/cm² above the band gap of 2.27 eV, of which a film 500 nm thick on a mirror, with no reflection at its front, absorbs 5.9 by direct transitions. With only the radiative loss of a perfect absorber with that gap, a film's efficiency would be 10.7%."]}, "run_times": {"this_property": ["HSE06 single point with band energies (28 atoms, 12 k-points, bands at 8 k-points, spin-polarised): 24 min on 32 vCPUs (Intel Xeon).", "r²SCAN single point with independent-particle optics, 2 runs (28 atoms, 72 k-points, spin-polarised): 2.8 min (1 k-point for the optics, 92 empty bands) and 3.6 h (166 empty bands, k·p interpolation between the k-points) on 16 vCPUs (Intel Xeon).", "Together these used 71 vCPU-hours."]}}